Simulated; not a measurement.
{"formula": "C9H10N2O", "space_group": "P-1", "property": "band gap", "method": {"name": "HSE06, without phonons or spin–orbit coupling, but for the values that name the coupling", "program": "dft", "known_error": ""}, "notes": ["HSE06's band edges were sought on its k-mesh, at points where the ground state's bands lie at or near their edges, and where its own levels pointed to a narrower gap. So a place that symmetry doesn't fix is usually taken from those bands, and is only rough.", "Coordinates of k are in the reciprocal axes of the conventional cell."], "structure": {"cell": {"a": 7.109, "b": 8.029, "c": 8.185, "alpha": 61.07, "beta": 67.19, "gamma": 86.29}, "sites": [["C", "2i", -0.0055, 0.4339, 0.3207], ["C", "2i", 0.0111, 0.2634, 0.3097], ["C", "2i", 0.119, 0.6031, 0.1599], ["C", "2i", 0.152, 0.2606, 0.1404], ["C", "2i", 0.1818, 0.0885, 0.1155], ["C", "2i", 0.2597, 0.6039, 0.9831], ["C", "2i", 0.3706, 0.2118, 0.5332], ["C", "2i", 0.4192, 0.4721, 0.7898], ["C", "2i", 0.4861, 0.6668, 0.6854], ["H", "2i", 0.0932, 0.8671, 0.5652], ["H", "2i", 0.1198, 0.5709, 0.5424], ["H", "2i", 0.0699, 0.9659, 0.2495], ["H", "2i", 0.1111, 0.7366, 0.1629], ["H", "2i", 0.1648, 0.1131, -0.0214], ["H", "2i", 0.2665, 0.3007, 0.5833], ["H", "2i", 0.277, 0.0979, 0.5484], ["H", "2i", 0.3372, 0.0527, 0.0978], ["H", "2i", 0.4505, -0.014, 0.7209], ["H", "2i", 0.461, 0.3622, 0.7475], ["O", "2i", 0.4821, 0.1283, 0.6585], ["N", "2i", 0.2736, 0.4311, 0.9797], ["N", "2i", 0.39, 0.747, 0.8047]], "relaxed_in": "r²SCAN+rVV10", "starting_structure": "a measured one from the Crystallography Open Database"}, "values": {"band_gap_eV": 3.81, "gap_type": "indirect", "valence_top_at": "Γ", "conduction_bottom_at": "near k = (0.22, 0.4, 0.47)", "least_direct_gap_eV": 3.87, "least_direct_gap_at": "near k = (0.07, 0.28, 0.25)", "band_gap_with_spin_orbit_eV": 3.81}, "ground_state": {"method": "r²SCAN+rVV10", "program": "dft", "energy_above_hull_meV_per_atom": 176, "band_gap_eV": 3.12, "magnetic_order": "none"}, "notes_on_the_results": {"notes": ["Spin–orbit coupling doesn't change the gap in r²SCAN on this structure, and so is taken not to change HSE06's.", "The remaining notes are on the crystal's structure and ground state.", "Its volume ends 8% smaller than in the measured structure from which it began. The calculation leaves out thermal and zero-point expansion."]}, "run_times": {"this_property": ["HSE06 single point with band energies (44 atoms, 3×3×3 k-mesh, bands at 9 k-points): 48 s on 16 vCPUs (Intel Xeon).", "r²SCAN single point, 2 runs (44 atoms): 13 s (36 k-points) and 14 s (120 k-points) on 16 vCPUs (Intel Xeon).", "r²SCAN single point with band energies, 3 runs (44 atoms, 36 k-points): from 8 s (bands at 15 k-points) to 17 s (bands at 125 k-points) on 16 vCPUs (Intel Xeon), summing to 36 s.", "r²SCAN+SOC single point with band energies (44 atoms, 36 k-points, with a search for the band edges over many further k-points): 47 s on 16 vCPUs (Intel Xeon).", "Together these used 42 vCPU-minutes.", "Of these, the runs added for a study of the band edges with spin–orbit coupling (methods run: r²SCAN, r²SCAN+SOC) used 29 vCPU-minutes.", "A calculation may also rest on runs that weren't added for it."]}}